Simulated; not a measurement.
{"formula": "Cu2ZnGeS4", "space_group": "I-42m", "property": "phonon-limited carrier mobility", "of": {"carriers": "holes"}, "method": {"name": "Iterated Boltzmann equation with all phonons and electron–phonon matrix elements in PBEsol at the structure given, dipoles and quadrupoles included, on bands that our own script fitted to HSE06's, with spin–orbit coupling in the bands but not in the permittivities", "program": "ABINIT 10.8.3, and our DFT code for HSE06's bands", "known_error": "It leaves out defects, dopants and two-phonon scattering, and in our tests on ten mobilities it gave 0.7 to 3.2 times the measured value, and typically 1.7 times."}, "notes": ["The conductivity mass is the harmonic mean over three axes.", "Values without an axis are means over directions.", "The acoustic phonons' share is that of the resistivity's mean over directions, on the coarser mesh of wavevectors.", "The remaining notes are on the crystal's structure and ground state.", "r²SCAN puts Cu's and Ag's filled d levels too high, so such a compound's gap is typically 0.6 to 1.1 eV too narrow, and can close."], "values": {"drift_mobility_300K_cm2_per_V_s": 88, "drift_mobility_by_axis_300K_cm2_per_V_s": {"a": 80, "c": 100}, "weighted_mobility_300K_cm2_per_V_s": 110, "diffusion_coefficient_300K_cm2_per_s": 2.3, "momentum_relaxation_time_300K_fs": 43, "acoustic_branches_share_of_resistance_to_nearest_5_percent": 5, "conductivity_mass_300K_in_electron_masses": 0.87, "conductivity_mass_by_axis_300K_in_electron_masses": {"a": 0.9, "c": 0.8}, "density_of_states_mass_of_all_valleys_300K_in_electron_masses": 1.2, "effective_density_of_states_300K_1e19_per_cm3": 3.1, "modelled_seebeck_coefficient_at_1e18_per_cm3_300K_microvolt_per_K": 500, "modelled_highest_power_factor_300K_microwatt_per_cm_K2": 21, "electronic_permittivity": 7.5, "static_permittivity": 10.0, "highest_phonon_energy_meV": 48}, "structure": {"cell": {"a": 5.28, "c": 10.626}, "sites": [["Cu", "4d", 0, 0.5, 0.25], ["Zn", "2a", 0, 0, 0], ["Ge", "2b", 0, 0, 0.5], ["S", "8i", 0.2422, 0.2422, 0.373]], "relaxed_in": "r²SCAN", "starting_structure": "a calculated one from the Materials Project"}, "ground_state": {"method": "r²SCAN", "program": "our DFT code", "energy_above_hull_meV_per_atom": 0, "magnetic_order": "none"}, "notes_on_the_results": {"notes": ["The holes lie in one valley at Γ. The band nearest the gap holds 89% of the holes, and the next bands hold the rest.", "The permittivities are PBEsol's, with its gap widened by 1.27 eV, as much as HSE06 widens it between PBEsol's edges. 1/ε∞ − 1/ε₀, together with the polar phonons' energy, sets how strongly those of long wavelength scatter. At shorter wavelengths the scattering keeps more of PBEsol's own screening.", "The Seebeck coefficient and the power factor are from a model with these carriers alone, in which the conductivity is a power of the energy, fitted to the Boltzmann equation's solution. The power factor is the highest within the doping that the model covers, at about 8 × 10¹⁹ per cm³. The model leaves out scattering by dopants, screening by their carriers, and phonon drag. In our tests on 19 samples of seven crystals, within the doping that it covers, it gave 0.3 to 1.4 times the measured Seebeck coefficients, and typically 0.8 times. It gave 1.2 to 6 times four measured power factors. With a third as many wavevectors the power factor is 13% higher.", "With PBEsol's own bands (conductivity mass 0.87 mₑ) and electronic permittivity (10.2), the mobility would be about 1.6 times as high. With a third as many wavevectors for the carriers, the mobility is 5% higher. That is for the mean. The coarser mesh gives 80 in the basal plane and 120 along c."]}, "run_times": {"this_property": ["ABINIT, PBEsol search for band valleys with its ground state (8 atoms, bands with spin–orbit coupling): 43 min on 32 vCPUs (Intel Xeon).", "ABINIT, PBEsol DFPT electron–phonon coupling with its ground state and iterative Boltzmann mobilities (8 atoms, 3×3×3 q-mesh, k-meshes up to 32×32×32 near the band edge, bands with spin–orbit coupling): 4.5 h on 60 vCPUs (AMD EPYC)."]}}